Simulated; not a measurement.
{"formula": "TiOBr", "space_group": "Pmmn", "property": "relaxed structure and ground state", "method": {"name": "LAK", "program": "VASP 6.6.1", "in_general": "The crystal is relaxed with density functional theory in VASP, a plane-wave PAW code, using LAK, a meta-GGA functional, with spin. DFT starts from a learned potential's guess (PET-MAD or PET-OMat) where that lies near the starting structure, and from the starting structure too where the guess goes far. A few collinear magnetic orders are tried wherever a moment survives, and the relaxation keeps the starting symmetry unless such an order lowers it. All this is at 0 K, for perfectly ordered crystals, without zero-point energy, spin–orbit coupling, a Hubbard U or long-range dispersion forces. VASP gives the energies, forces and stresses, and our own optimiser moves the atoms and the cell, with the stress corrected for the finite cutoff."}, "structure": {"origin_choice": 2, "cell": {"a": 3.57, "b": 3.781, "c": 8.623}, "sites": [["Ti", "2a", 0.25, 0.25, 0.111], ["O", "2b", 0.25, 0.75, 0.0499], ["Br", "2b", 0.25, 0.75, 0.6737]], "relaxed_in": "LAK", "starting_structure": "a measured one from the Crystallography Open Database", "before_relaxation": {"space_group": "Pmmn", "origin_choice": 2, "cell": {"a": 3.487, "b": 3.787, "c": 8.529}, "sites": [["Ti", "2a", 0.25, 0.25, 0.1108], ["O", "2b", 0.25, 0.75, 0.055], ["Br", "2b", 0.25, 0.75, 0.672]]}}, "values": {"volume_Å3_per_atom": 19.4, "density_g_per_cm3": 4.1, "formation_energy_eV_per_atom": -2.417, "band_gap_eV": 0.55, "least_direct_gap_eV": 0.64, "magnetic_order": "antiferromagnetic", "net_spin_moment_μB_per_formula_unit": 0.0, "largest_atomic_spin_moment_μB": 0.68}, "measured": ["Measured at an unlisted temperature: a = 3.487 Å, b = 3.787 Å and c = 8.529 Å (Zeitschrift für anorganische und allgemeine Chemie 387, 137, 1972; COD 1523160). The relaxed volume is 3.3% larger. In the measured cell, the relaxed fractional coordinates put every atom within 0.05 Å of its measured place."], "notes_on_the_results": {"notes": ["Relaxed TiOBr: space group Pmmn, 6 atoms in the primitive cell, 19.40 Å³ per atom, 4.10 g/cm³", "Neighbours: Ti has 4 O (2 at 1.96 and 2 at 2.26 Å, the nearest two 149° apart) and 2 Br at 2.58 Å [TiO₄Br₂ octahedron, uneven bonds, angles 81 to 104°]. O has 4 Ti (2 at 1.96 and 2 at 2.26 Å, the nearest two 149° apart). Br has 2 Ti at 2.58 Å (88° apart). The shortest Ti–Ti distance is 3.23 Å.", "The strongest bonds, judged by their lengths, form layers, and the shortest contact between those is Br–Br at 3.97 Å.", "DFT ends in this structure both from the starting structure and from a learned potential's guess.", "Formation energy: −2.417 eV per atom, from ω-Ti (space group P6/mmm, ferrimagnetic in LAK, unlike the real metal; LAK puts this form 16 meV per atom lower than hcp Ti), O₂ molecules and solid Br₂ (space group Cmce).", "Magnetism: antiferromagnetic, with no net moment. Spins are opposed in half of the Ti–Ti pairs at 3.23 Å and in all at 3.57 Å. The spins form alternating (102) layers, 2.7 Å apart. The pairs that O bridges at over 140° are Ti–O–Ti at 3.78 Å (149°), all parallel. The moments within atomic spheres, whose radii are about 0.4 of each atom's shortest bond and so grow with it, are Ti ±0.68 μB.", "This is the lowest state found from ten collinear starts. On the structure relaxed from parallel spins, rougher runs with fewer k-points give the states these energies in meV per Ti, by the share of Ti–Ti pairs that are opposed: this order (half at 3.22 Å, all at 3.61 Å, none at 3.78 Å, half at 7.18 Å and none at 7.21 Å), −1.4; half at 3.22 Å, all at 3.61 Å, half at 3.78 Å, half at 7.18 Å and none at 7.21 Å, −1.3; half at 3.22 Å, all at 3.61 Å, all at 3.78 Å, half at 7.18 Å and none at 7.21 Å, −0.7; parallel, 0. With each relaxed and with the full k-points, this state lies 5.3 meV per Ti below parallel spins. The list leaves out further states, from 0.0 up.", "Band gap (LAK): 0.55 eV, indirect. The least direct gap is 0.64 eV. That is in the zone of the magnetic cell, which is twice as large as the crystal's primitive cell and folds its bands."]}, "run_times": {"this_calculation": ["VASP, LAK single point, 16 runs: from 72 s (6 atoms, 72 k-points, light settings) to 11 min (12 atoms, 40 k-points, spin-polarised, light settings) on 4 vCPUs, summing to 75 min.", "VASP, LAK single point, 2 runs (24 atoms, spin-polarised, light settings): 8.8 min (32 k-points) and 9.9 min (3×3×3 k-mesh) on 16 vCPUs.", "The learned potential PET-OMat, finite-difference Hessian to precondition DFT's relaxation, 6 runs: from 8 s (12 atoms) to 10 s (6 atoms) on 4 vCPUs (AMD EPYC), summing to 56 s.", "VASP, LAK relaxation, 6 runs (spin-polarised): from 3.1 min (6 atoms, 80 k-points, 3 steps) to 22 min (12 atoms, 54 k-points, 8 steps) on 16 vCPUs, summing to 60 min.", "VASP, LAK relaxation (6 atoms, 48 k-points, spin-polarised, 5 steps): 6.8 min on 4 vCPUs (AMD EPYC).", "VASP, LAK single point with band energies (12 atoms, 84 k-points, bands at 190 k-points, spin-polarised): 21 min on 16 vCPUs (AMD EPYC).", "Together these used 32 vCPU-hours."]}}